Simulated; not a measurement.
{"formula": "CrFe2", "space_group": "I4/mmm", "property": "plasma frequency and Fermi velocity", "method": {"name": "r²SCAN", "program": "The DFT code and BoltzTraP2 26.3.1", "known_error": "In our tests on 28 metals, its plasma frequencies missed the measured ones by 13% in the median and were mostly too high, most of all in the magnets Fe and FeSn, at 1.7 and 2.6 times the measured."}, "notes": ["BoltzTraP2 interpolated the bands from 1237 irreducible k-points. The sums over the Fermi surface are at 300 K, without spin–orbit coupling. The plasma frequency is Drude's, unscreened. All electrons are taken to have one mean free path λ, which isn't calculated. Correlations that make electrons heavier are left out.", "These are the figures of the magnetic order that is given, and can change much with that order.", "The remaining notes are on the crystal's structure and ground state.", "r²SCAN puts the magnetic metals Cr, Fe and Co too low in energy beside many of their compounds, so one that has been made can seem unstable, most of all where that element is among its competing phases.", "r²SCAN can give a metal moments that are too large, or that the real one lacks, and can choose the wrong order."], "caution": "The crystal's structure or ground state is in some doubt; see the notes after the results.", "structure": {"cell": {"a": 2.887, "c": 8.466}, "sites": [["Cr", "2a", 0, 0, 0], ["Fe", "4e", 0, 0, 0.3333]], "relaxed_in": "r²SCAN", "starting_structure": "a calculated one from the Alexandria database"}, "values": {"plasma_frequency_eV": 4.01, "rms_fermi_velocity_1e5_m_per_s": 3.02, "resistivity_times_mean_free_path_1e-16_ohm_m2": 10.4, "lowest_plasma_frequency_eV": 3.59, "highest_plasma_frequency_eV": 4.21, "resistivity_times_mean_free_path_along_best_axis_1e-16_ohm_m2": 9.15, "resistivity_times_mean_free_path_along_worst_axis_1e-16_ohm_m2": 14.1, "spin_polarisation_of_current_percent": -31}, "ground_state": {"method": "r²SCAN", "program": "dft", "energy_above_hull_meV_per_atom": 177, "magnetic_order": "ferrimagnetic", "kind_of_order_is_decided_in_this_method": false}, "notes_on_the_results": {"notes": ["The plasma frequency is 4.21 eV in the ab plane and 3.59 along c, with a root mean square of 4.01.", "The resistivity times λ is 9.15 × 10⁻¹⁶ Ω m² in the ab plane and 14.1 along c, with a harmonic mean of 10.4.", "The mean plasma frequency is 2.35 eV for the majority spin and 3.25 eV for the minority spin, which add in squares. In these sums the two spins have 0.47 and 0.33 states per eV and atom, with root-mean-square velocities of 2.31 and 3.79 × 10⁵ m/s. With one relaxation time, the current's spin polarisation is 31%, in favour of the minority spin.", "The remaining notes are on the crystal's structure and ground state.", "The magnetic order is undecided, since the lowest states are too close to rank with confidence."]}, "run_times": {"this_property": ["r²SCAN single point with band energies, 3 runs (3 atoms, 6,561 k-points, spin-polarised): from 33 s to 41 s (both of those: bands at 320 k-points) on 4 vCPUs (Intel Xeon), summing to 1.9 min.", "r²SCAN single point with band energies, 3 runs (3 atoms, 6,561 k-points, spin-polarised): from 7 s (bands at 525 k-points) to 9 s (bands at 618 k-points) on 16 vCPUs, summing to 25 s.", "BoltzTraP2, band interpolation and Boltzmann transport, 3 runs (3 atoms, 7 bands): from 6 s (187 irreducible k-points) to 12 s (1,237 irreducible k-points) on 4 vCPUs (AMD EPYC), summing to 25 s.", "Together these used 16 vCPU-minutes."]}}